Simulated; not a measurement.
{"series": "Adatoms on Ge(100)-(2×1), with one H on each dimer atom", "what_changes": "the adatom", "about": "These values are gathered from the members' own records, and the series may have further members that aren't given here. A pair of members is compared in the methods that have both. The methods disagree on it if two put it in opposite orders, each by more than any stated margin, and it's otherwise too close to tell if one is within that margin. Signs are counted likewise. A percentage is null where the mean size is within the margin. Agreement between methods doesn't show that they're right.", "quantities": [{"quantity": "barrier for hopping, in the easiest direction, in eV"}, {"quantity": "barrier for hopping, in any other direction, in eV"}, {"quantity": "adsorption energy, in eV", "methods_and_checks": ["Plane-wave PAW in the DFT code. Sites and paths were searched on a learned potential that was corrected to each member's first method, and were converged in every semilocal one, while any hybrid's values are single points. An adsorption energy is from the clean slab and the free atom, and is negative where the atom binds. Against 26 measured adsorption energies of metal atoms, nearly all on metals, r²SCAN+rVV10's median error is 26% (0.53 eV; always guessing the measured median gives 15%), and it binds too strongly in 21. That misses our mark of 10%."], "members": [{"member": "Na", "note": "Its own record lists a doubt. Its lowest site leaves the surface's caps whole. One or two starts with the atom inside the surface's bonds to H gave no converged structure with such a bond open, which doesn't rule out a lower one."}, {"member": "Mg", "note": "Its own record lists a doubt, and the adatom is only metastable on the surface. The search's lowest site opens no bond of the surface's caps. A separate start, with the atom inside one of the surface's bonds to H, ended with one Ge–H bond open, 0.52 eV lower in r²SCAN+rVV10. So any barriers are those of a metastable adatom, and the barrier to that reaction wasn't calculated. Any adsorption energy in this series is that of the opened structure."}, {"member": "Al", "note": "Its own record lists a doubt, and the adatom is only metastable on the surface. Its lowest site has opened a bond of the surface's caps."}, {"member": "Si", "note": "Its own record lists a doubt, and the adatom is only metastable on the surface. Its lowest site has opened a bond of the surface's caps."}, {"member": "Ti", "note": "Its own record lists a doubt, and the adatom is only metastable on the surface. A rearranged structure has an adsorption energy of -3.81 eV in r²SCAN+rVV10. Its lowest site has opened a bond of the surface's caps."}, {"member": "V", "note": "Its own record lists a doubt. The search's lowest site opens no bond of the surface's caps. A separate start, with the atom inside one of the surface's bonds to H, ended with one Ge–H bond open, 0.97 eV higher in r²SCAN+rVV10. That is only a local minimum, and the search itself converged a lower one with such a bond open, 0.44 eV above its lowest site."}, {"member": "Cr", "note": "Its own record lists a doubt, and the adatom is only metastable on the surface. A rearranged structure has an adsorption energy of -1.57 eV in r²SCAN+rVV10. Its lowest site has opened a bond of the surface's caps."}, {"member": "Mn", "note": "Its own record lists a doubt. The search's lowest site opens no bond of the surface's caps. A separate start, with the atom inside one of the surface's bonds to H, ended with one Ge–H bond open, 0.45 eV higher in r²SCAN+rVV10. That is only a local minimum, and other such structures, which can be far lower, weren't sought."}, {"member": "Fe", "note": "Its own record lists a doubt. The search's lowest site opens no bond of the surface's caps. A separate start, with the atom inside one of the surface's bonds to H, ended with one Ge–H bond open, 1.04 eV higher in r²SCAN+rVV10. That is only a local minimum, and the search itself converged a lower one with such a bond open, 0.38 eV above its lowest site."}, {"member": "Co", "note": "Its own record lists a doubt, and the adatom is only metastable on the surface. A rearranged structure has an adsorption energy of -2.69 eV in r²SCAN+rVV10. The search's lowest site opens no bond of the surface's caps. A separate start, with the atom inside one of the surface's bonds to H, ended with one Ge–H bond open, 0.95 eV higher in r²SCAN+rVV10. That is only a local minimum, and the search itself converged a lower one with such a bond open, 0.17 eV under its lowest site."}, {"member": "Ni", "note": "Its own record lists a doubt, and the adatom is only metastable on the surface. A rearranged structure has an adsorption energy of -3.44 eV in r²SCAN+rVV10. The search's lowest site opens no bond of the surface's caps. A separate start, with the atom inside one of the surface's bonds to H, ended with one Ge–H bond open, 1.60 eV higher in r²SCAN+rVV10. That is only a local minimum, and other such structures, which can be far lower, weren't sought."}, {"member": "Cu", "note": "Its own record lists a doubt, and the adatom is only metastable on the surface. A rearranged structure has an adsorption energy of -2.14 eV in r²SCAN+rVV10. The search's lowest site opens no bond of the surface's caps. A separate start, with the atom inside one of the surface's bonds to H, ended with one Ge–H bond open, 0.70 eV higher in r²SCAN+rVV10. That is only a local minimum, and other such structures, which can be far lower, weren't sought."}, {"member": "Zn", "note": "Its own record lists a doubt, and the adatom is only metastable on the surface. The search's lowest site opens no bond of the surface's caps. A separate start, with the atom inside one of the surface's bonds to H, ended with one Ge–H bond open, 0.42 eV lower in r²SCAN+rVV10. So any barriers are those of a metastable adatom, and the barrier to that reaction wasn't calculated. Any adsorption energy in this series is that of the opened structure."}, {"member": "Ga", "note": "Its own record lists a doubt. The search's lowest site opens no bond of the surface's caps. A separate start, with the atom inside one of the surface's bonds to H, ended with one Ge–H bond open, 0.59 eV higher in r²SCAN+rVV10. That is only a local minimum, and the search itself converged a lower one with such a bond open, 0.07 eV above its lowest site."}, {"member": "Ge", "note": "Its own record lists a doubt. The search's lowest site opens no bond of the surface's caps. A separate start, with the atom inside one of the surface's bonds to H, ended with one Ge–H bond open, 0.19 eV higher in r²SCAN+rVV10. That is only a local minimum, and the search itself converged a lower one with such a bond open, 0.00 eV above its lowest site."}, {"member": "Zr", "note": "Its own record lists a doubt, and the adatom is only metastable on the surface. A rearranged structure has an adsorption energy of -4.71 eV in r²SCAN+rVV10. Its lowest site has opened a bond of the surface's caps."}, {"member": "Nb", "note": "Its own record lists a doubt, and the adatom is only metastable on the surface. A rearranged structure has an adsorption energy of -4.45 eV in r²SCAN+rVV10. Its lowest site has opened a bond of the surface's caps."}, {"member": "Ru", "note": "Its own record lists a doubt, and the adatom is only metastable on the surface. A rearranged structure has an adsorption energy of -4.30 eV in r²SCAN+rVV10. The search's lowest site opens no bond of the surface's caps. A separate start, with the atom inside one of the surface's bonds to H, ended with 2 such bonds open, 1.28 eV higher in r²SCAN+rVV10. That is only a local minimum, and the search itself converged a lower one with such a bond open, 0.10 eV under its lowest site."}, {"member": "Rh", "note": "Its own record lists a doubt, and the adatom is only metastable on the surface. A rearranged structure has an adsorption energy of -4.10 eV in r²SCAN+rVV10. The search's lowest site opens no bond of the surface's caps. A separate start, with the atom inside one of the surface's bonds to H, ended with one Ge–H bond open, 0.26 eV higher in r²SCAN+rVV10. That is only a local minimum, and the search itself converged a lower one with such a bond open, 0.17 eV under its lowest site."}, {"member": "Pd", "note": "Its own record lists a doubt, and the adatom is only metastable on the surface. A rearranged structure has an adsorption energy of -3.56 eV in r²SCAN+rVV10. Its lowest site leaves the surface's caps whole. One or two starts with the atom inside the surface's bonds to H gave no converged structure with such a bond open, which doesn't rule out a lower one."}, {"member": "Ag", "note": "Its own record lists a doubt, and the adatom is only metastable on the surface. The search's lowest site opens no bond of the surface's caps. A separate start, with the atom inside one of the surface's bonds to H, ended with one Ge–H bond open, 0.53 eV higher in r²SCAN+rVV10. That is only a local minimum, and other such structures, which can be far lower, weren't sought."}, {"member": "In", "note": "Its own record lists a doubt. The search's lowest site opens no bond of the surface's caps. A separate start, with the atom inside one of the surface's bonds to H, ended with one Ge–H bond open, 0.36 eV higher in r²SCAN+rVV10. That is only a local minimum, and other such structures, which can be far lower, weren't sought."}, {"member": "Sn", "note": "Its own record lists a doubt. The search's lowest site opens no bond of the surface's caps. A separate start, with the atom inside one of the surface's bonds to H, ended with one Ge–H bond open, 0.37 eV higher in r²SCAN+rVV10. That is only a local minimum, and other such structures, which can be far lower, weren't sought."}, {"member": "Sb", "note": "Its own record lists a doubt. The search's lowest site opens no bond of the surface's caps. A separate start, with the atom inside one of the surface's bonds to H, ended with one Ge–H bond open, 0.55 eV higher in r²SCAN+rVV10. That is only a local minimum, and other such structures, which can be far lower, weren't sought."}, {"member": "Hf", "note": "Its own record lists a doubt, and the adatom is only metastable on the surface. A rearranged structure has an adsorption energy of -5.19 eV in r²SCAN+rVV10. Its lowest site has opened a bond of the surface's caps."}, {"member": "Ta", "note": "Its own record lists a doubt, and the adatom is only metastable on the surface. A rearranged structure has an adsorption energy of -5.54 eV in r²SCAN+rVV10. Its lowest site has opened a bond of the surface's caps."}, {"member": "W", "note": "Its own record lists a doubt, and the adatom is only metastable on the surface. A rearranged structure has an adsorption energy of -5.07 eV in r²SCAN+rVV10. Its lowest site has opened a bond of the surface's caps."}, {"member": "Re", "note": "Its own record lists a doubt, and the adatom is only metastable on the surface. A rearranged structure has an adsorption energy of -4.79 eV in r²SCAN+rVV10. Its lowest site has opened a bond of the surface's caps."}, {"member": "Os", "note": "Its own record lists a doubt, and the adatom is only metastable on the surface. A rearranged structure has an adsorption energy of -5.54 eV in r²SCAN+rVV10. The search's lowest site opens no bond of the surface's caps. A separate start, with the atom inside one of the surface's bonds to H, gives no value, as it stuck in a high minimum in r²SCAN+rVV10, from which rev-vdW-DF2 relaxed on to a lower structure or spin."}, {"member": "Ir", "note": "Its own record lists a doubt, and the adatom is only metastable on the surface. A rearranged structure has an adsorption energy of -5.65 eV in r²SCAN+rVV10. Its lowest site has opened a bond of the surface's caps."}, {"member": "Pt", "note": "Its own record lists a doubt, and the adatom is only metastable on the surface. A rearranged structure has an adsorption energy of -5.02 eV in r²SCAN+rVV10. Its lowest site has opened a bond of the surface's caps."}, {"member": "Au", "note": "Its own record lists a doubt, and the adatom is only metastable on the surface. The search's lowest site opens no bond of the surface's caps. A separate start, with the atom inside one of the surface's bonds to H, ended with one Ge–H bond open, 0.38 eV higher in r²SCAN+rVV10. That is only a local minimum, and other such structures, which can be far lower, weren't sought."}, {"member": "Pb", "note": "Its own record lists a doubt. The search's lowest site opens no bond of the surface's caps. A separate start, with the atom inside one of the surface's bonds to H, ended with one Ge–H bond open, 0.49 eV higher in r²SCAN+rVV10. That is only a local minimum, and the search itself converged a lower one with such a bond open, 0.30 eV above its lowest site."}, {"member": "Bi", "note": "Its own record lists a doubt. The search's lowest site opens no bond of the surface's caps. A separate start, with the atom inside one of the surface's bonds to H, ended with one Ge–H bond open, 0.63 eV higher in r²SCAN+rVV10. That is only a local minimum, and other such structures, which can be far lower, weren't sought."}], "agreement": {"margin": 0.02, "all methods": {"on_each_member's_sign": {"agree": 34, "disagree": 0}, "on_each_pair's_order": {"agree": 490, "disagree": 64, "too_close_to_tell": 7}}}}]}